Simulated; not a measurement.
{"formula": "Gd0.125Y0.875AlO3", "space_group": "Pnma", "property": "random alloy", "of": {"alloy": "Gd1-xYxAlO3", "x": 0.875}, "method": {"name": "r²SCAN on a special quasirandom cell of 80 atoms, at 0 K and without the entropy of mixing; the gap is HSE06's without spin–orbit coupling, from that cell's highest filled level to its lowest empty one", "program": "The DFT code, and icet 4.0 for the arrangement"}, "notes": ["The gap is that of one small arrangement, whose outermost levels may lie on a few atoms, so it can differ in a larger cell.", "In our tests two codes' mixing energies differed by up to 1.3 meV per atom, which here would be 0.06 eV in the interaction parameter.", "r²SCAN can choose the wrong magnetic order for an end member, or give one to a crystal that really has none.", "The cell holds only 2 Gd atoms, so it is a rough stand-in for a random alloy.", "The distances are means over each shared site's 8 nearest atoms.", "Our list of phases has no other structure of this formula, so none was compared."], "structure": {"cell": {"a": 5.324, "b": 7.386, "c": 5.189}, "sites": [[{"Gd": 0.125, "Y": 0.875}, "4c", 0.0513, 0.25, 0.4883], ["Al", "4a", 0, 0, 0], ["O", "4c", 0.479, 0.25, 0.5828], ["O", "8d", 0.2075, 0.5437, 0.7073]], "relaxed_in": "r²SCAN", "starting_structure": "one between the relaxed GdAlO3 and YAlO3, both begun in the structure of GdAlO3, which is a measured one from the Crystallography Open Database"}, "values": {"band_gap_eV": 7.3, "mixing_energy_meV_per_atom": 0.7, "interaction_parameter_eV_per_shared_site": 0.033, "formation_energy_eV_per_atom": -3.63, "net_spin_moment_μB_per_atom": 0.0, "mean_sizes_of_spin_moments_in_atomic_spheres_μB": {"Gd": 6.85}, "density_g_per_cm3": 5.61, "volume_Å3_per_atom": 10.2, "volume_above_vegards_law_percent": 0.0, "mean_nearest_neighbour_distances_Å": {"Gd–O": 2.43, "Y–O": 2.41}}, "ground_state": {"method": "r²SCAN", "program": "dft", "energy_above_hull_meV_per_atom": 1}, "notes_on_the_results": {"notes": ["The cell's spins were started in the antiferromagnetic order that was found for GdAlO3. No other start was tried, so a lower state may exist, and a real alloy's spins may be disordered. The mixing energy is taken from each end member's own lowest state, which for YAlO3 has no moments.", "The search for the arrangement kept half of the Y atoms on the sites of each direction of spin, as a random alloy has them on average.", "The structure is the supercell's average, in GdAlO3's symmetry, and the atoms lie up to 0.04 Å from its sites. A learned potential took the relaxation's first steps, and DFT finished it.", "The formation energy is relative to hcp Y (ferromagnetic in r²SCAN, unlike the real metal; the moments lower it by about 40 meV per atom), ferromagnetic hcp Gd, fcc Al and O₂ molecules."], "on_the_method": {"known_error": "In our tests on 19 crystals other than halides to which it gave over 6 eV, HSE06 missed the measured gap, mostly an edge of absorption, by 0.65 eV on average, and was usually too narrow."}}, "run_times": {"this_property": ["r²SCAN single point, 13 runs (20 atoms): from 13 s (54 k-points, spin-polarised, light settings) to 69 s (200 k-points, spin-polarised) on 4 vCPUs, summing to 4.5 min.", "r²SCAN single point, 10 runs (spin-polarised): from 7 s (40 atoms, 3×3×3 k-mesh, light settings) to 2.8 min (80 atoms, 48 k-points) on 16 vCPUs, summing to 4.4 min.", "r²SCAN relaxation, 3 runs: from 8 s (20 atoms, 54 k-points, spin-polarised, 6 steps) to 6.2 min (80 atoms, 3×3×3 k-mesh, spin-polarised, 5 steps) on 16 vCPUs, summing to 6.5 min.", "r²SCAN single point with band energies, 4 runs: from 8 s (20 atoms, 54 k-points, bands at 80 k-points) to 8.9 min (80 atoms, 48 k-points, bands at 37 k-points, spin-polarised) on 16 vCPUs, summing to 13 min.", "r²SCAN single point with band energies, 3 runs (20 atoms): from 16 s (54 k-points, bands at 12 k-points) to 2.5 min (200 k-points, bands at 18 k-points, spin-polarised) on 4 vCPUs, summing to 4.5 min.", "The learned potential PET-MAD, first guess at the structure, which DFT may not use (20 atoms): 11 s on 4 vCPUs (Intel Xeon).", "The learned potential PET-OMat, relaxations of the shaken end members, with the choice of their supercell (80 atoms): 16 s on 4 vCPUs (Intel Xeon).", "icet and the learned potential PET-OMat, search for a special quasirandom structure, and its relaxation to start DFT from, 2 runs (80 atoms): 20 to 37 s each on 4 vCPUs.", "HSE06 single point (80 atoms, 8 k-points, spin-polarised): 1.8 min on 32 vCPUs (Intel Xeon).", "Together these used 8.0 vCPU-hours.", "Its runs, timed or not, include those on its pure end members."]}}